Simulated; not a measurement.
{"formula": "Ag4GaAl7", "space_group": "P-3m1", "property": "plasma frequency and Fermi velocity", "method": {"name": "r²SCAN", "program": "The DFT code and BoltzTraP2 26.3.1", "known_error": "In our tests on 28 metals, its plasma frequencies missed the measured ones by 13% in the median and were mostly too high, most of all in the magnets Fe and FeSn, at 1.7 and 2.6 times the measured."}, "notes": ["BoltzTraP2 interpolated the bands from 6389 irreducible k-points. The sums over the Fermi surface are at 300 K, without spin–orbit coupling. The plasma frequency is Drude's, unscreened. All electrons are taken to have one mean free path λ, which isn't calculated. Correlations that make electrons heavier are left out."], "structure": {"cell": {"a": 2.947, "c": 26.215}, "sites": [["Ag", "2d", "1/3", "2/3", 0.1654], ["Ag", "2d", "1/3", "2/3", 0.4161], ["Ga", "1a", 0, 0, 0], ["Al", "1b", 0, 0, 0.5], ["Al", "2c", 0, 0, 0.2488], ["Al", "2d", "1/3", "2/3", 0.6673], ["Al", "2d", "1/3", "2/3", 0.918]], "relaxed_in": "r²SCAN", "starting_structure": "a calculated one from the Alexandria database"}, "values": {"plasma_frequency_eV": 6.68, "rms_fermi_velocity_1e5_m_per_s": 9.41, "resistivity_times_mean_free_path_1e-16_ohm_m2": 11.6, "lowest_plasma_frequency_eV": 4.86, "highest_plasma_frequency_eV": 7.43, "resistivity_times_mean_free_path_along_best_axis_1e-16_ohm_m2": 9.68, "resistivity_times_mean_free_path_along_worst_axis_1e-16_ohm_m2": 18.8}, "ground_state": {"method": "r²SCAN", "program": "dft", "energy_above_hull_meV_per_atom": 25, "magnetic_order": "none"}, "notes_on_the_results": {"notes": ["The plasma frequency is 7.43 eV in the ab plane and 4.86 along c, with a root mean square of 6.68. On their own k-mesh, these sums have 0.32 states per eV and atom at the Fermi level.", "The resistivity times λ is 9.68 × 10⁻¹⁶ Ω m² in the ab plane and 18.8 along c, with a harmonic mean of 11.6."]}, "run_times": {"this_property": ["r²SCAN single point with band energies, 17 runs (12 atoms, 338 k-points): from 8 s (bands at 60 k-points) to 34 s (bands at 1,057 k-points) on 16 vCPUs, summing to 5.8 min.", "BoltzTraP2, band interpolation and Boltzmann transport, 5 runs (12 atoms): from 16 s (8 bands, 368 irreducible k-points) to 63 s (9 bands, 2,114 irreducible k-points) on 4 vCPUs (Intel Xeon), summing to 2.4 min.", "BoltzTraP2, band interpolation and Boltzmann transport (12 atoms, 9 bands, 6,389 irreducible k-points): 4.0 min on 32 vCPUs (AMD EPYC).", "Together these used 3.8 vCPU-hours."]}}